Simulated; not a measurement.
{"formula": "Li(H2SO4)3(HSO4)", "space_group": "P1", "property": "electric field gradients and quadrupole couplings", "method": {"name": "r²SCAN+rVV10", "program": "dft", "known_error": "In our tests on 74 crystals, 83 quadrupole couplings of various elements lay typically 10% from the measured ones, and within 25% four times in five, though small ones can be far off."}, "notes": ["The gradients are for atoms at rest. Vzz is the tensor's principal value of largest size. A coupling is the size of eQVzz/h, for the isotope's tabulated quadrupole moment Q (Stone, IAEA, INDC(NDS)-0833, 2021). A site's number counts its element's sites in the structure's order.", "Our tests had no ²H. Where water or a CH₃, NH₃ or NH₄ group turns, a measured coupling is an average, and can be far smaller.", "The remaining notes are on the crystal's structure and ground state.", "The gap in r²SCAN+rVV10 is typically 20 to 30% too narrow, by our tests."], "caution": "Some of these results are doubtful; see the notes after them.", "values": {"sites": {"Li": {"Vzz_1e21_V_per_m2": -0.056, "asymmetry": 0.52, "Vzz_axis": "towards a neighbouring O", "isotope": "7Li", "quadrupole_coupling_size_MHz": 0.054, "highest_NQR_line_MHz": 0.028}, "H1": {"Vzz_1e21_V_per_m2": 2.78, "asymmetry": 0.16, "isotope": "2H", "quadrupole_coupling_size_MHz": 0.192, "highest_NQR_line_MHz": 0.152}, "H2": {"Vzz_1e21_V_per_m2": 2.56, "asymmetry": 0.15, "isotope": "2H", "quadrupole_coupling_size_MHz": 0.177, "highest_NQR_line_MHz": 0.139}, "H3": {"Vzz_1e21_V_per_m2": 2.85, "asymmetry": 0.17, "isotope": "2H", "quadrupole_coupling_size_MHz": 0.197, "highest_NQR_line_MHz": 0.156}, "H4": {"Vzz_1e21_V_per_m2": 3.08, "asymmetry": 0.16, "isotope": "2H", "quadrupole_coupling_size_MHz": 0.213, "highest_NQR_line_MHz": 0.168}, "H5": {"Vzz_1e21_V_per_m2": 2.84, "asymmetry": 0.15, "isotope": "2H", "quadrupole_coupling_size_MHz": 0.197, "highest_NQR_line_MHz": 0.155}, "H6": {"Vzz_1e21_V_per_m2": 2.49, "asymmetry": 0.18, "isotope": "2H", "quadrupole_coupling_size_MHz": 0.172, "highest_NQR_line_MHz": 0.137}, "H7": {"Vzz_1e21_V_per_m2": 1.1, "asymmetry": 0.37, "isotope": "2H", "quadrupole_coupling_size_MHz": 0.076, "highest_NQR_line_MHz": 0.064}, "S1": {"Vzz_1e21_V_per_m2": 3.88, "asymmetry": 0.2, "isotope": "33S", "quadrupole_coupling_size_MHz": 6.51, "highest_NQR_line_MHz": 3.28}, "S2": {"Vzz_1e21_V_per_m2": -5.05, "asymmetry": 0.98, "isotope": "33S", "quadrupole_coupling_size_MHz": 8.47, "highest_NQR_line_MHz": 4.86}, "S3": {"Vzz_1e21_V_per_m2": 4.9, "asymmetry": 0.99, "isotope": "33S", "quadrupole_coupling_size_MHz": 8.22, "highest_NQR_line_MHz": 4.73}, "S4": {"Vzz_1e21_V_per_m2": -3.38, "asymmetry": 0.9, "isotope": "33S", "quadrupole_coupling_size_MHz": 5.67, "highest_NQR_line_MHz": 3.19}, "O1": {"Vzz_1e21_V_per_m2": 13.6, "asymmetry": 0.23, "isotope": "17O", "quadrupole_coupling_size_MHz": 8.44, "highest_NQR_line_MHz": 2.5}, "O2": {"Vzz_1e21_V_per_m2": 12.9, "asymmetry": 0.13, "isotope": "17O", "quadrupole_coupling_size_MHz": 7.98, "highest_NQR_line_MHz": 2.39}, "O3": {"Vzz_1e21_V_per_m2": 13.6, "asymmetry": 0.37, "isotope": "17O", "quadrupole_coupling_size_MHz": 8.42, "highest_NQR_line_MHz": 2.46}, "O4": {"Vzz_1e21_V_per_m2": 15.1, "asymmetry": 0.81, "isotope": "17O", "quadrupole_coupling_size_MHz": 9.33, "highest_NQR_line_MHz": 2.55}, "O5": {"Vzz_1e21_V_per_m2": 12.6, "asymmetry": 0.07, "isotope": "17O", "quadrupole_coupling_size_MHz": 7.78, "highest_NQR_line_MHz": 2.33}, "O6": {"Vzz_1e21_V_per_m2": 13.1, "asymmetry": 0.15, "isotope": "17O", "quadrupole_coupling_size_MHz": 8.09, "highest_NQR_line_MHz": 2.42}, "O7": {"Vzz_1e21_V_per_m2": 14.8, "asymmetry": 0.81, "isotope": "17O", "quadrupole_coupling_size_MHz": 9.13, "highest_NQR_line_MHz": 2.49}, "O8": {"Vzz_1e21_V_per_m2": 15.2, "asymmetry": 0.93, "isotope": "17O", "quadrupole_coupling_size_MHz": 9.4, "highest_NQR_line_MHz": 2.52}, "O9": {"Vzz_1e21_V_per_m2": 15.2, "asymmetry": 0.87, "isotope": "17O", "quadrupole_coupling_size_MHz": 9.41, "highest_NQR_line_MHz": 2.54}, "O10": {"Vzz_1e21_V_per_m2": 14.8, "asymmetry": 0.82, "isotope": "17O", "quadrupole_coupling_size_MHz": 9.19, "highest_NQR_line_MHz": 2.5}, "O11": {"Vzz_1e21_V_per_m2": 13.1, "asymmetry": 0.13, "isotope": "17O", "quadrupole_coupling_size_MHz": 8.09, "highest_NQR_line_MHz": 2.42}, "O12": {"Vzz_1e21_V_per_m2": 12.5, "asymmetry": 0.07, "isotope": "17O", "quadrupole_coupling_size_MHz": 7.75, "highest_NQR_line_MHz": 2.32}, "O13": {"Vzz_1e21_V_per_m2": 15.0, "asymmetry": 0.8, "isotope": "17O", "quadrupole_coupling_size_MHz": 9.26, "highest_NQR_line_MHz": 2.53}, "O14": {"Vzz_1e21_V_per_m2": 13.4, "asymmetry": 0.33, "isotope": "17O", "quadrupole_coupling_size_MHz": 8.3, "highest_NQR_line_MHz": 2.44}, "O15": {"Vzz_1e21_V_per_m2": 14.8, "asymmetry": 0.52, "isotope": "17O", "quadrupole_coupling_size_MHz": 9.13, "highest_NQR_line_MHz": 2.61}, "O16": {"Vzz_1e21_V_per_m2": 12.6, "asymmetry": 0.08, "isotope": "17O", "quadrupole_coupling_size_MHz": 7.81, "highest_NQR_line_MHz": 2.34}}}, "structure": {"cell": {"a": 4.848, "b": 7.224, "c": 8.19, "alpha": 82.64, "beta": 85.77, "gamma": 80.9}, "sites": [["Li", "1a", -0.0006, -0.0024, -0.0063], ["H", "1a", 0.1095, 0.4779, 0.8189], ["H", "1a", 0.3135, 0.5705, 0.3283], ["H", "1a", 0.398, 0.9192, 0.7199], ["H", "1a", 0.5936, 0.0819, 0.2541], ["H", "1a", 0.6771, 0.4158, 0.6412], ["H", "1a", 0.8854, 0.5108, 0.1603], ["H", "1a", 0.985, 0.9802, 0.4895], ["S", "1a", 0.1887, 0.2212, 0.313], ["S", "1a", 0.4583, 0.2591, 0.8271], ["S", "1a", 0.5382, 0.7315, 0.1479], ["S", "1a", 0.7999, 0.7714, 0.6667], ["O", "1a", 0.1015, 0.1377, 0.4783], ["O", "1a", 0.101, 0.1317, 0.1823], ["O", "1a", 0.104, 0.4276, 0.2972], ["O", "1a", 0.2684, 0.4286, 0.8918], ["O", "1a", 0.303, 0.7709, 0.047], ["O", "1a", 0.2971, 0.1089, 0.819], ["O", "1a", 0.4498, 0.6627, 0.328], ["O", "1a", 0.5146, 0.1991, 0.303], ["O", "1a", 0.4766, 0.8006, 0.6712], ["O", "1a", 0.5405, 0.325, 0.6451], ["O", "1a", 0.6974, 0.882, 0.1593], ["O", "1a", 0.6964, 0.2216, 0.9253], ["O", "1a", 0.7311, 0.5636, 0.0832], ["O", "1a", 0.8812, 0.5669, 0.6802], ["O", "1a", 0.8937, 0.8506, 0.4962], ["O", "1a", 0.8929, 0.8652, 0.7918]], "relaxed_in": "r²SCAN+rVV10", "starting_structure": "a calculated one from the Materials Project"}, "ground_state": {"method": "r²SCAN+rVV10", "program": "dft", "energy_above_hull_meV_per_atom": 0, "magnetic_order": "none"}, "notes_on_the_results": {"notes": ["Where the asymmetry is near 1, Vzz's sign and axis say little."]}, "run_times": {"this_property": ["r²SCAN+rVV10 single point with electric field gradients (28 atoms, 144 k-points): 30 s on 16 vCPUs (Intel Xeon)."]}}